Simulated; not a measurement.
{"material": "amorphous SiO₂/largely crystalline HfO₂ with an oxide layer of 75% Ti and 25% V", "family": "dipole layers between amorphous silica and largely crystalline hafnia", "design": {"dopant": "V", "codopant": "Ti", "share": 75}, "added_cations_1e14_per_cm2": {"Ti": 5.44, "V": 1.81}, "method": "Learned potentials made this structure. NEP89 quenched the two films, and PET-MAD relaxed them, and then, with every mass set to 25 u, melted the middle of the stack at 5000 K, held it at 3200 K for 4.5 ps, cooled it to 1400 K in 9 ps and then to 100 K, and relaxed it. r²SCAN at 500 eV (PAW, Γ point, dipole correction) then relaxed it for up to 12 steps, towards 0.12 eV/Å. Atoms tagged 0 stayed where the potentials put them, and those tagged 2 moved as one body. The undoped stacks' and crystalline oxides' values were calculated beforehand in the DFT code, with the same PAW files. A threshold shift is the vacuum step of a blank, which is the same stack with a layer of HfO₂, less this stack's.", "check_against_measurements": "This method missed its check: for six elements, differences between mean shifts were 0.32 V off, where 0.25 was allowed and predicting no change gives 0.44. That supports a large change's direction, and not its size. The other quantities are unchecked. Measured with Ti alone, in other stacks: about +0.25 V for 1 nm of its oxide (Maeng et al., Applied Physics Letters 96, 082905, 2010). No measured shift was compared for V.", "limits": "There is no silicon channel, gate metal or fixed charge, and the layer was put at the interface by hand. The potentials have no explicit long-range electrostatics. PET-MAD's energies favour large dipoles more than r²SCAN's do, so it probably exaggerates differences between layers. The slab's free faces can set its gap. The melt's height is fixed by an assumed volume for each oxide, which the added thickness mostly repeats.", "note": "This is one small glass. Its step scatters from glass to glass by 0.6 to 1.2 V, depending on the layer, so only the mean of many is a prediction. A state's shares are as the DFT code divides it among the atoms, and another division would give other shares.", "zero_of_the_shifts": "The blank only adds HfO₂ to HfO₂, which should shift nothing, yet its vacuum step lies 0.26 ± 0.05 V from that of the stack with no layer, for an unknown cause. So the zero of these shifts is unsure by about that much, and those from the blank were mostly more negative than the measured ones. This layer's mean shift is negative from the blank and positive from the stack with no layer, so the calculation doesn't show which way it moves a threshold.", "threshold_shift_of_all_cells_V": {"mean": -0.18, "standard_error": 0.066, "cells": 126, "mean_from_the_stack_with_no_layer": 0.095}, "r2SCAN": {"vacuum_step_hafnia_less_silica_eV": -1.435, "slab_gap_eV": 3.21, "highest_filled_state_shares": {"O": 0.96, "Si": 0.0, "Hf": 0.04, "Ti": 0.0, "V": 0.0}, "lowest_empty_state_shares": {"O": 0.24, "Si": 0.0, "Hf": 0.03, "Ti": 0.13, "V": 0.6}, "threshold_shift_V": -0.387, "largest_force_left_eV_per_angstrom": 0.056, "dopants": {"Ti": {"effective_coordination_number": 4.36, "oxygen_bond_angstrom": 1.86, "share_of_its_oxygens_on_Si": 0.21, "share_of_its_oxygens_on_Hf": 0.58}, "V": {"effective_coordination_number": 3.9, "oxygen_bond_angstrom": 1.704, "share_of_its_oxygens_on_Si": 0.12, "share_of_its_oxygens_on_Hf": 0.5}}, "Si_O_Si_bridges": 44, "oxygens_on_one_Si": 8, "O_O_bonds": 0}, "structure_from_the_learned_potentials": {"cell_angstrom": [10.5, 10.5, 29.0], "elements": "O O Si O O O O O O Si Si Si Si O O Si O Si O O O Si Si O O Si O O Si O O O O Si O Si Si O O Si O O O O O O O O Si O O O Si O O O O Si Si Si Si O Si Si O O O O O Si O O Hf O O Hf O Hf Hf O O O Hf Hf O O Hf O Hf O Hf O O O Hf O Hf O O O O O Hf O O O O O O O O O O O O O O O O Hf O O Hf Hf O O O Hf O O Hf Hf O O O Hf O O Hf Hf O Hf Hf Hf O Ti O O O O Ti Ti V O O O O O O O Ti Ti O O Ti O V O O", "tags": "1100100101001000111011101110101010011110011010010110010101100001001110102121212121212111222222121111122122221112111121111112112222112222122121221111111111111111111111111", "positions_angstrom": [[9.379, 0.827, 14.001], [4.249, 8.659, 9.759], [0.344, 5.976, 6.097], [9.718, 9.804, 5.286], [4.773, 1.979, 10.338], [4.152, 6.838, 7.784], [7.251, 0.693, 5.17], [10.496, 1.853, 16.216], [0.529, 8.757, 7.404], [8.316, 9.203, 10.466], [0.458, 9.596, 8.776], [3.5, 6.407, 6.357], [4.014, 4.629, 11.782], [6.832, 5.11, 6.647], [0.654, 3.058, 7.829], [5.507, 4.121, 6.516], [7.117, 10.003, 9.668], [9.323, 0.778, 12.381], [7.728, 5.754, 8.954], [6.113, 8.684, 7.79], [1.332, 2.501, 10.284], [5.372, 3.332, 9.607], [7.964, 5.984, 10.56], [4.323, 5.068, 5.9], [0.369, 0.645, 11.814], [2.922, 9.261, 10.484], [8.138, 6.188, 14.805], [5.189, 3.599, 8.024], [0.349, 2.111, 9.068], [5.562, 2.706, 5.644], [7.398, 9.097, 15.07], [8.28, 10.356, 7.373], [8.516, 9.967, 11.887], [6.818, 10.139, 8.056], [4.544, 0.043, 5.254], [1.749, 1.328, 11.315], [4.449, 1.851, 11.943], [8.26, 7.591, 10.689], [9.609, 9.408, 9.571], [5.759, 1.071, 5.807], [3.595, 9.379, 7.404], [2.464, 4.442, 12.203], [6.941, 3.265, 10.03], [9.48, 6.137, 7.027], [2.841, 1.838, 12.408], [8.721, 3.647, 7.377], [3.735, 7.748, 5.395], [1.573, 8.8, 9.717], [0.486, 8.895, 5.77], [8.577, 2.169, 11.936], [6.85, 5.819, 11.73], [1.92, 6.02, 6.575], [4.563, 8.34, 8.208], [8.954, 4.681, 10.882], [1.916, 9.595, 5.325], [4.488, 4.544, 10.243], [0.292, 7.362, 5.201], [4.449, 9.481, 13.029], [8.445, 3.135, 10.632], [8.717, 0.44, 5.902], [3.476, 9.358, 5.776], [0.119, 4.393, 5.618], [10.071, 3.192, 6.612], [10.032, 2.146, 14.722], [9.642, 1.796, 5.9], [0.574, 0.648, 8.4], [3.205, 9.005, 12.063], [2.691, 0.361, 10.42], [6.828, 9.556, 18.06], [8.234, 5.179, 7.514], [9.33, 2.296, 9.56], [5.866, 0.78, 7.403], [6.645, 5.954, 22.304], [4.301, 6.13, 12.28], [4.896, 7.068, 22.012], [8.42, 4.605, 16.13], [6.644, 4.581, 23.776], [4.828, 4.394, 19.687], [1.398, 3.291, 23.404], [8.168, 7.782, 19.408], [3.147, 4.582, 23.774], [6.707, 0.223, 20.245], [8.397, 8.541, 23.399], [3.17, 1.899, 18.321], [1.399, 9.796, 21.817], [1.624, 3.593, 17.754], [8.353, 4.249, 19.677], [6.558, 3.201, 19.548], [3.145, 5.954, 22.301], [3.146, 9.831, 23.776], [10.146, 0.708, 22.299], [10.146, 4.584, 23.776], [3.147, 2.141, 23.83], [6.647, 7.39, 23.828], [1.39, 9.882, 19.752], [1.398, 4.545, 21.82], [9.899, 6.907, 18.388], [10.08, 5.741, 20.123], [10.225, 3.286, 19.66], [5.052, 5.768, 18.172], [3.167, 6.075, 16.564], [8.395, 4.546, 21.821], [8.397, 3.29, 23.403], [10.043, 0.534, 20.195], [10.146, 2.142, 23.828], [3.146, 7.39, 23.826], [4.896, 1.819, 22.013], [10.146, 7.393, 23.827], [4.491, 3.428, 17.733], [3.256, 0.553, 20.098], [10.457, 8.658, 19.184], [8.395, 9.795, 21.816], [3.152, 0.858, 16.482], [8.427, 3.072, 17.783], [5.024, 1.071, 18.344], [1.402, 0.867, 18.399], [8.396, 7.07, 22.012], [3.233, 5.792, 20.113], [8.966, 3.356, 14.782], [6.342, 2.482, 17.592], [8.986, 0.286, 17.883], [6.608, 7.166, 16.826], [10.197, 1.87, 18.146], [6.646, 0.705, 22.303], [1.453, 6.239, 18.36], [3.071, 3.268, 19.899], [10.146, 9.834, 23.769], [1.398, 8.541, 23.4], [4.896, 9.792, 21.818], [1.398, 1.822, 22.013], [8.43, 9.779, 19.63], [1.424, 4.55, 19.681], [4.897, 4.543, 21.818], [6.647, 2.14, 23.829], [6.647, 9.832, 23.774], [4.897, 8.538, 23.402], [3.908, 9.471, 14.545], [8.396, 1.821, 22.012], [3.146, 0.705, 22.304], [3.466, 7.147, 18.401], [1.396, 7.07, 22.011], [4.956, 9.897, 19.511], [10.145, 5.956, 22.304], [4.897, 3.29, 23.401], [10.216, 5.467, 16.793], [2.164, 3.746, 13.863], [9.109, 8.06, 16.77], [6.886, 1.169, 16.2], [5.022, 0.47, 12.563], [4.233, 8.963, 17.484], [6.646, 6.938, 18.757], [5.821, 6.606, 13.038], [3.25, 9.69, 16.197], [1.834, 8.954, 16.491], [5.663, 8.403, 12.9], [1.247, 4.989, 14.775], [5.342, 5.899, 14.691], [3.5, 3.805, 15.205], [2.842, 8.569, 19.633], [6.643, 5.639, 20.205], [7.687, 10.188, 16.641], [4.677, 4.927, 16.043], [4.828, 3.35, 12.525], [8.182, 5.591, 18.172], [1.545, 5.085, 16.567], [0.809, 2.547, 13.815], [7.825, 7.599, 15.745], [6.448, 4.091, 16.297], [5.306, 7.881, 19.504]]}, "structure_after_r2SCAN": {"cell_angstrom": [10.5, 10.5, 29.0], "elements": "O O Si O O O O O O Si Si Si Si O O Si O Si O O O Si Si O O Si O O Si O O O O Si O Si Si O O Si O O O O O O O O Si O O O Si O O O O Si Si Si Si O Si Si O O O O O Si O O Hf O O Hf O Hf Hf O O O Hf Hf O O Hf O Hf O Hf O O O Hf O Hf O O O O O Hf O O O O O O O O O O O O O O O O Hf O O Hf Hf O O O Hf O O Hf Hf O O O Hf O O Hf Hf O Hf Hf Hf O Ti O O O O Ti Ti V O O O O O O O Ti Ti O O Ti O V O O", "tags": "1100100101001000111011101110101010011110011010010110010101100001001110102121212121212111222222121111122122221112111121111112112222112222122121221111111111111111111111111", "positions_angstrom": [[9.366, 1.051, 14.029], [4.246, 8.686, 9.756], [0.344, 5.976, 6.097], [9.718, 9.804, 5.286], [4.731, 2.083, 10.33], [4.152, 6.838, 7.784], [7.251, 0.693, 5.17], [10.461, 2.221, 16.176], [0.529, 8.757, 7.404], [8.322, 9.258, 10.49], [0.458, 9.596, 8.776], [3.5, 6.407, 6.357], [4.032, 4.756, 11.74], [6.832, 5.11, 6.647], [0.654, 3.058, 7.829], [5.507, 4.121, 6.516], [7.121, 10.035, 9.67], [9.326, 0.878, 12.406], [7.736, 5.794, 8.944], [6.113, 8.684, 7.79], [1.316, 2.533, 10.278], [5.378, 3.403, 9.605], [7.968, 6.031, 10.552], [4.323, 5.068, 5.9], [0.38, 0.715, 11.872], [2.93, 9.316, 10.482], [8.106, 6.562, 14.713], [5.189, 3.599, 8.024], [0.342, 2.113, 9.065], [5.562, 2.706, 5.644], [7.347, 9.497, 14.968], [8.28, 10.356, 7.373], [8.538, 10.054, 11.9], [6.818, 10.139, 8.056], [4.544, 0.043, 5.254], [1.75, 1.381, 11.32], [4.432, 1.973, 11.935], [8.237, 7.644, 10.716], [9.619, 9.417, 9.59], [5.759, 1.071, 5.807], [3.595, 9.379, 7.404], [2.471, 4.583, 12.133], [6.945, 3.316, 10.025], [9.48, 6.137, 7.027], [2.834, 1.925, 12.4], [8.721, 3.647, 7.377], [3.735, 7.748, 5.395], [1.584, 8.832, 9.724], [0.486, 8.895, 5.77], [8.583, 2.256, 11.931], [6.851, 5.844, 11.716], [1.92, 6.02, 6.575], [4.563, 8.34, 8.208], [8.973, 4.733, 10.854], [1.916, 9.595, 5.325], [4.528, 4.655, 10.212], [0.292, 7.362, 5.201], [4.471, 9.626, 12.995], [8.453, 3.19, 10.611], [8.717, 0.44, 5.902], [3.476, 9.358, 5.776], [0.119, 4.393, 5.618], [10.071, 3.192, 6.612], [9.994, 2.435, 14.67], [9.642, 1.796, 5.9], [0.574, 0.648, 8.4], [3.225, 9.098, 12.068], [2.688, 0.416, 10.413], [6.777, 9.978, 17.959], [8.234, 5.179, 7.514], [9.323, 2.312, 9.553], [5.866, 0.78, 7.403], [6.62, 6.398, 22.208], [4.311, 6.26, 12.24], [4.871, 7.512, 21.916], [8.414, 4.978, 16.017], [6.618, 5.025, 23.68], [4.794, 4.82, 19.6], [1.372, 3.735, 23.308], [8.127, 8.206, 19.302], [3.122, 5.026, 23.678], [6.679, 0.664, 20.147], [8.371, 8.985, 23.303], [3.142, 2.308, 18.198], [1.374, 10.24, 21.721], [1.612, 4.039, 17.649], [8.333, 4.696, 19.585], [6.527, 3.65, 19.462], [3.12, 6.398, 22.205], [3.12, 10.275, 23.68], [10.121, 1.152, 22.204], [10.121, 5.028, 23.68], [3.121, 2.585, 23.734], [6.621, 7.834, 23.732], [1.356, 10.313, 19.661], [1.372, 4.989, 21.724], [9.863, 7.347, 18.29], [10.039, 6.185, 20.024], [10.21, 3.737, 19.568], [5.029, 6.183, 18.069], [3.133, 6.446, 16.477], [8.369, 4.99, 21.725], [8.371, 3.734, 23.307], [10.001, 0.986, 20.086], [10.121, 2.586, 23.732], [3.12, 7.834, 23.73], [4.871, 2.263, 21.917], [10.121, 7.837, 23.731], [4.478, 3.838, 17.645], [3.228, 0.979, 19.998], [10.404, 9.105, 19.088], [8.369, 10.239, 21.72], [3.117, 1.255, 16.369], [8.408, 3.484, 17.718], [4.994, 1.485, 18.245], [1.375, 1.305, 18.318], [8.37, 7.514, 21.916], [3.212, 6.23, 20.014], [8.937, 3.665, 14.709], [6.333, 2.887, 17.526], [8.924, 0.69, 17.801], [6.577, 7.6, 16.724], [10.139, 2.26, 18.101], [6.62, 1.149, 22.207], [1.413, 6.676, 18.274], [3.042, 3.701, 19.79], [10.12, 10.278, 23.673], [1.372, 8.985, 23.304], [4.87, 10.236, 21.722], [1.372, 2.266, 21.917], [8.391, 10.19, 19.534], [1.398, 4.981, 19.582], [4.872, 4.987, 21.722], [6.622, 2.584, 23.733], [6.621, 10.276, 23.678], [4.871, 8.982, 23.306], [3.93, 9.703, 14.509], [8.37, 2.265, 21.916], [3.12, 1.149, 22.208], [3.42, 7.569, 18.302], [1.37, 7.514, 21.915], [4.934, 10.324, 19.424], [10.12, 6.4, 22.208], [4.872, 3.734, 23.306], [10.174, 5.896, 16.692], [2.141, 3.993, 13.825], [9.078, 8.46, 16.648], [6.857, 1.592, 16.1], [5.041, 0.603, 12.528], [4.178, 9.377, 17.394], [6.604, 7.351, 18.642], [5.843, 6.762, 12.968], [3.206, 10.074, 16.098], [1.787, 9.337, 16.378], [5.697, 8.562, 12.857], [1.211, 5.262, 14.69], [5.356, 6.216, 14.653], [3.524, 4.132, 15.113], [2.78, 8.988, 19.522], [6.619, 6.082, 20.112], [7.635, 10.602, 16.531], [4.647, 5.269, 16.006], [4.813, 3.476, 12.503], [8.147, 6.012, 18.064], [1.493, 5.505, 16.468], [0.78, 2.794, 13.757], [7.791, 7.999, 15.63], [6.449, 4.48, 16.239], [5.269, 8.308, 19.398]]}, "run_times": ["melt and quench of 2 cells with the learned potential PET-MAD, 64 runs (169 atoms): 1,965 to 6,290 s each on 4 vCPUs (AMD EPYC, Intel Xeon).", "r²SCAN relaxation, 128 runs (169 atoms): 113 to 1,026 s each on 16 vCPUs (AMD EPYC, Intel Xeon).", "HSE06 single point, 4 runs (169 atoms): 698 to 1,092 s each on 16 vCPUs (AMD EPYC, Intel Xeon)."]}